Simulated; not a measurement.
{"formula": "CsNiP3O9", "space_group": "R3", "property": "Bader charges", "method": {"name": "r²SCAN+U (U = 2.4 eV on Ni), with Bader's analysis of the density", "program": "our DFT code", "known_error": "In our tests on over 100 crystals, our DFT code's and VASP's mean charges of an element differed by 0.01 e in the median, and by about 0.3 e at most, in perchlorates, where our DFT code's match a calculation with all the electrons."}, "notes": ["Sites are numbered by element in the order of the structure's list, and are given only where an element's atoms differ by 0.05 e or more.", "A Bader charge is not an oxidation state: in a salt it's usually smaller, and in an alloy it also counts how the atoms share the space.", "Our own script averages the atoms' charges, and gives any maximum of the density on a bond between two like atoms of a non-metal or metalloid to those atoms.", "The remaining notes are on the crystal's structure and ground state.", "In our tests on oxides of divalent Mn or Ni, the gap in r²SCAN with a U was mostly too narrow, by up to 1.8 eV.", "r²SCAN+U can choose the wrong magnetic order, or give one to a crystal that really has none."], "caution": "The crystal's structure or ground state is in some doubt; see the notes after the results.", "values": {"mean_charges_e": {"Cs": 0.93, "Ni": 1.48, "P": 3.86, "O": -1.56}, "charges_of_unlike_sites_e": {"O1": -1.61, "O2": -1.53, "O3": -1.53}, "mean_basin_volumes_Å3": {"Cs": 34.7, "Ni": 8.7, "P": 3.0, "O": 16.4}}, "structure": {"cell": {"a": 10.252, "c": 7.43}, "sites": [["Cs", "3a", 0, 0, 0], ["Ni", "3a", 0, 0, 0.4993], ["P", "9b", 0.095, 0.7595, 0.3389], ["O", "9b", 0.0122, 0.6606, 0.5153], ["O", "9b", 0.0913, 0.9024, 0.3399], ["O", "9b", 0.1896, 0.0914, 0.6576]], "relaxed_in": "r²SCAN+U (U = 2.4 eV on Ni)", "starting_structure": "a calculated one from the Open Quantum Materials Database"}, "ground_state": {"method": "r²SCAN+U", "program": "our DFT code", "energy_above_hull_meV_per_atom": 0, "magnetic_order": "antiferromagnetic"}, "notes_on_the_results": {"notes": ["The basins leave out 11% of the cell, where the density is under 0.001 electrons per bohr³.", "The remaining notes are on the crystal's structure and ground state.", "The crystal's relaxation moved far from the starting structure."]}, "run_times": {"this_property": ["Our DFT code, r²SCAN+U single point with Bader charges (28 atoms, 108 k-points, spin-polarised): 64 s on 16 vCPUs (Intel Xeon)."]}}